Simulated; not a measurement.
{"formula": "W3MoTe4Se4", "space_group": "P3m1", "property": "band gap under pressure", "method": {"name": "r²SCAN+rVV10, from cells of slightly less and more volume with the shape and atoms relaxed, at 0 K", "program": "dft", "known_error": "In our tests of r²SCAN on nine mostly stiff crystals without moments, the gap's dE/d ln V was on average 1.0 eV from the measured one and its dE/dP 7 meV per GPa, though a soft crystal's error per GPa can be many times that."}, "notes": ["Its molecules, chains or layers are only weakly bound to one another, so the modulus, and any slope per GPa, is rough.", "The remaining notes are on the crystal's structure and ground state.", "The ground state's two gaps alone don't show whether spin–orbit coupling has inverted the bands.", "With spin–orbit coupling a gap in r²SCAN+rVV10 is usually too narrow, unless the bands are inverted, so it needn't be nearer the real one than the gap without."], "caution": "Some of these results are doubtful; see the notes after them.", "values": {"gap_slope_with_pressure_meV_per_GPa": 45.6, "gap_slope_with_log_volume_eV": -1.66, "least_direct_gap_slope_with_log_volume_eV": -1.66, "hydrostatic_bulk_modulus_GPa": 36.4}, "structure": {"cell": {"a": 3.415, "c": 27.37}, "sites": [["W", "1a", 0, 0, 0], ["W", "1a", 0, 0, 0.4854], ["W", "1b", "1/3", "2/3", 0.7357], ["Mo", "1b", "1/3", "2/3", 0.2493], ["Te", "1a", 0, 0, 0.6681], ["Te", "1a", 0, 0, 0.8033], ["Te", "1b", "1/3", "2/3", 0.0676], ["Te", "1b", "1/3", "2/3", 0.9324], ["Se", "1a", 0, 0, 0.19], ["Se", "1a", 0, 0, 0.3086], ["Se", "1b", "1/3", "2/3", 0.426], ["Se", "1b", "1/3", "2/3", 0.5449]], "relaxed_in": "r²SCAN+rVV10", "starting_structure": "a calculated one from the Alexandria database"}, "ground_state": {"method": "r²SCAN+rVV10", "program": "dft", "energy_above_hull_meV_per_atom": 61, "band_gap_eV": 0.35, "band_gap_with_spin_orbit_eV": 0.17, "magnetic_order": "none"}, "notes_on_the_results": {"notes": ["With 1% less and more volume (steps of 0.01 in ln V), and the shape and atoms relaxed, the pressure changes by +0.38 and −0.34 GPa, which is a bulk modulus of 36.4 GPa. Each 1% of volume changes a by 0.14% and c by 0.73%.", "The r²SCAN+rVV10 gap changes by +17 meV when squeezed and by −17 meV when stretched, so dE/d ln V is −1.66 eV and dE/dP is 45.6 meV per GPa.", "The gap stays direct, so the least direct gap has nearly the same slope.", "Spin–orbit coupling more than halves the gap in r²SCAN+rVV10, so these values, which leave it out, may be far off.", "The remaining notes are on the crystal's structure and ground state.", "In r²SCAN+rVV10, a gap as narrow as this crystal's is often half the real one, or less."]}, "run_times": {"this_property": ["r²SCAN+rVV10 relaxation in a fixed cell, 5 runs (12 atoms, 144 k-points): from 9 s (1 step) to 33 s (5 steps) on 16 vCPUs (Intel Xeon), summing to 1.7 min.", "r²SCAN+rVV10 single point with band energies, 3 runs (12 atoms, 144 k-points, bands at 27 k-points): 6 to 16 s each on 16 vCPUs, summing to 35 s.", "Together these used 36 vCPU-minutes."]}}